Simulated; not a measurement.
{"formula": "LiGaZrCl6", "space_group": "P-31c", "property": "orbital make-up of the electronic states", "method": {"name": "r²SCAN+rVV10, with Löwdin's projections of the states", "program": "our DFT code", "known_error": "In our tests on 61 crystals, our DFT code and VASP agreed within 0.05 eV on a centre and 1 point on a share nine times in ten, but another choice of orbitals often changes a share by 10 to 60% of itself, and typically moves a centre by 0.1 eV, or by 0.3 for an early metal's d and 0.7 for a metal's p."}, "notes": ["Our DFT code projects the states on free atoms' orbitals, made orthogonal by Löwdin's method, and our own script averages over energy, so counts and shares are approximate.", "A shell's centre is the mean energy of the middle 80% of its filled states, over all its element's atoms, and its marks are the means around their 10% and 90% points. Its count includes its share of the bonds, so a formally empty shell has one too.", "Energies are from the valence-band top, and states are counted down to −17 eV. A shell may have gaps between its marks, so its centre is a mean and needn't be a level. Weight in a distant band can pull a mark far out, and the centre too.", "The shares of the highest filled and the lowest empty state are means over any states that are degenerate with them. Those within 0.3 eV can differ, since a flatter band nearby can outweigh that state.", "The rest of the states lies in shells that aren't named, such as most elements' outer s, or in no orbital, as between the atoms. Most metals' empty p shells aren't projected on, so their neighbours' counts and shares take in part of that weight.", "The remaining notes are on the crystal's structure and ground state.", "The gap of a halide in r²SCAN+rVV10 is typically 25 to 35% too narrow, by our tests."], "values": {"filled_shells": {"Ga 4s": {"electrons_per_atom": 1.9, "centre_eV": -2.63, "lower_mark_eV": -5.2, "upper_mark_eV": -0.4}, "Ga 4p": {"electrons_per_atom": 0.8, "centre_eV": null, "lower_mark_eV": null, "upper_mark_eV": -2.3}, "Zr 4d": {"electrons_per_atom": 2.4, "centre_eV": null, "lower_mark_eV": null, "upper_mark_eV": -2.5}, "Cl 3p": {"electrons_per_atom": 5.4, "centre_eV": -2.9, "lower_mark_eV": -4.3, "upper_mark_eV": -1.8}}, "shares_within_0.3_eV_of_the_valence_band_top_percent": {"Cl 3p": 50, "Ga 4s": 45, "Zr 4d": 2, "the rest": 3}, "shares_within_0.3_eV_of_the_conduction_band_bottom_percent": {"Zr 4d": 76, "Cl 3p": 13, "Ga 4p": 7, "the rest": 4}, "shares_of_the_highest_filled_state_percent": {"Cl 3p": 53, "Ga 4s": 45, "the rest": 2}, "shares_of_the_lowest_empty_state_percent": {"Zr 4d": 76, "Ga 4p": 13, "Cl 3p": 7, "the rest": 4}}, "structure": {"cell": {"a": 6.499, "c": 12.544}, "sites": [["Li", "2c", "1/3", "2/3", 0.25], ["Ga", "2b", 0, 0, 0], ["Zr", "2d", "2/3", "1/3", 0.25], ["Cl", "12i", 0.0076, 0.3723, 0.6361]], "relaxed_in": "r²SCAN+rVV10", "starting_structure": "a calculated one from the Alexandria database"}, "ground_state": {"method": "r²SCAN+rVV10", "program": "our DFT code", "energy_above_hull_meV_per_atom": 36, "magnetic_order": "none"}, "notes_on_the_results": {"notes": ["Part of Ga 4p lies far down, among the s bands, which pull its lower mark down to −15.1 eV, and can pull its centre too, which comes out at −5.86 eV, so neither is given as a value.", "Part of Zr 4d lies far down, among the s bands, which pull its lower mark down to −13.1 eV, and can pull its centre too, which comes out at −4.52 eV, so neither is given as a value."]}, "run_times": {"this_property": ["Our DFT code, r²SCAN+rVV10 single point with density of states (18 atoms, 75 k-points, 500-point k-mesh for the density of states): 12 s on 16 vCPUs (AMD EPYC)."]}}